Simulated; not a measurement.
{"formula": "KV10S16", "space_group": "P2/c", "property": "altermagnetism and spin splitting", "method": {"name": "r²SCAN", "program": "dft", "known_error": "Its classing of a given order agreed with a second analysis for all 137 antiferromagnets in our tests, so it is as sure as the calculated order and structure."}, "notes": ["In the calculated order, spins are opposed in all of the V3–V5 pairs at 3.08 Å and in none of the V4–V4 pairs at 3.08 Å. An element's sites are numbered as they come in the structure. The real crystal's pattern can be another.", "The remaining notes are on the crystal's structure and ground state.", "A measured crystal that otherwise matches it is reported with a distortion to a lower symmetry, which the calculated one lacks.", "Without a U, r²SCAN can turn an insulating sulfide or selenide with moments into a metal, as r²SCAN did GaV₄S₈ in our tests, though most such metals had no gap in HSE06 either.", "r²SCAN can give a metal moments that are too large, or that the real one lacks, and can choose the wrong order.", "r²SCAN's large moments on V made several metals' volumes over 5% too large in our tests."], "caution": "The crystal's structure or ground state is in some doubt; see the notes after the results.", "structure": {"cell": {"a": 8.574, "b": 6.951, "c": 17.563, "beta": 104.21}, "sites": [["K", "2e", 0, 0.1251, 0.25], ["V", "2f", 0.5, 0.3761, 0.25], ["V", "2f", 0.5, 0.8739, 0.25], ["V", "4g", 0.1469, 0.1251, 0.037], ["V", "4g", 0.147, 0.3751, 0.5379], ["V", "4g", 0.4844, 0.1251, 0.4012], ["V", "4g", 0.4837, 0.3751, 0.9008], ["S", "4g", 0.0105, 0.1249, 0.5879], ["S", "4g", 0.0099, 0.3748, 0.0874], ["S", "4g", 0.3212, 0.1251, 0.8359], ["S", "4g", 0.321, 0.3751, 0.3358], ["S", "4g", 0.3339, 0.125, 0.1757], ["S", "4g", 0.3338, 0.375, 0.6757], ["S", "4g", 0.3422, 0.1253, 0.511], ["S", "4g", 0.3421, 0.3753, 0.011]], "relaxed_in": "r²SCAN", "starting_structure": "a measured one from the Crystallography Open Database"}, "values": {"is_altermagnet": false, "largest_spin_moment_within_a_sphere_μB": 1.63, "best_other_order_less_best_altermagnet_meV_per_magnetic_atom": -6.2}, "ground_state": {"method": "r²SCAN", "program": "dft", "energy_above_hull_meV_per_atom": 6, "magnetic_order": "antiferromagnetic", "kind_of_order_is_decided_in_this_method": false}, "notes_on_the_results": {"notes": ["It isn't an altermagnet, since a translation takes one spin's atoms to the other's, which makes the two spins' bands the same at every k-point. Of the orders that were searched, the best altermagnet lies 6.2 meV per V higher. That compares the best order of each sort on the structure and k-points of the search's rougher runs, and so leaves out what each gains by relaxing.", "The remaining notes are on the crystal's structure and ground state.", "Its volume ends 8% larger than in the measured structure from which it began, which is beyond the usual error.", "The crystal's relaxation began in space group P2 with 54 atoms in the primitive cell, and ended within 0.03 Å of the higher symmetry of space group P2/c.", "The magnetic order is undecided, since the lowest states are too close to rank with confidence.", "Against the structure on which the magnetic orders were first compared, the lowest one's relaxation strains the crystal by up to 1.7% and shifts atoms by up to 0.07 Å."]}}